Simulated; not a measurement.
{"formula": "La4Al2S", "space_group": "C2/m", "property": "plasma frequency and Fermi velocity", "method": {"name": "r²SCAN", "program": "The DFT code and BoltzTraP2 26.3.1", "known_error": "In our tests on 28 metals, its plasma frequencies missed the measured ones by 13% in the median and were mostly too high, most of all in the magnets Fe and FeSn, at 1.7 and 2.6 times the measured."}, "notes": ["BoltzTraP2 interpolated the bands from 700 irreducible k-points. The sums over the Fermi surface are at 300 K, without spin–orbit coupling. The plasma frequency is Drude's, unscreened. All electrons are taken to have one mean free path λ, which isn't calculated. Correlations that make electrons heavier are left out.", "These are the figures of the magnetic order that is given, and can change much with that order.", "The remaining notes are on the crystal's structure and ground state.", "r²SCAN can give a metal moments that are too large, or that the real one lacks, and can choose the wrong order."], "caution": "The crystal's structure or ground state is in some doubt; see the notes after the results.", "structure": {"cell": {"a": 13.039, "b": 4.425, "c": 9.062, "beta": 124.85}, "sites": [["La", "4i", 0.0939, 0, 0.3794], ["La", "4i", 0.3283, 0, 0.9158], ["Al", "4i", 0.3919, 0, 0.3374], ["S", "2a", 0, 0, 0]], "relaxed_in": "r²SCAN", "starting_structure": "a calculated one from the Alexandria database"}, "values": {"plasma_frequency_eV": 2.25, "rms_fermi_velocity_1e5_m_per_s": 2.83, "resistivity_times_mean_free_path_1e-16_ohm_m2": 29.2, "lowest_plasma_frequency_eV": 1.95, "highest_plasma_frequency_eV": 2.47, "resistivity_times_mean_free_path_along_best_axis_1e-16_ohm_m2": 24.0, "resistivity_times_mean_free_path_along_worst_axis_1e-16_ohm_m2": 38.3, "spin_polarisation_of_current_percent": -13}, "ground_state": {"method": "r²SCAN", "program": "dft", "energy_above_hull_meV_per_atom": 89, "magnetic_order": "ferromagnetic", "kind_of_order_is_decided_in_this_method": false}, "notes_on_the_results": {"notes": ["The plasma frequency is 2.47 eV along b, 2.31 at 21° from the normal to the ab plane and 1.95 along [10−1], with a root mean square of 2.25.", "The resistivity times λ is 24.0 × 10⁻¹⁶ Ω m² along b, 28.6 at 21° from [101] and 38.3 at 4° from [10−1], with a harmonic mean of 29.2.", "The mean plasma frequency is 1.49 eV for the majority spin and 1.69 eV for the minority spin, which add in squares. In these sums the two spins have 0.38 and 0.36 states per eV and atom, with root-mean-square velocities of 2.61 and 3.04 × 10⁵ m/s. With one relaxation time, the current's spin polarisation is 13%, in favour of the minority spin.", "The remaining notes are on the crystal's structure and ground state.", "The magnetic order is undecided, since a rougher run with opposed spins, which are slight within the atomic spheres, ended near or below parallel spins and wasn't followed up."]}, "run_times": {"this_property": ["r²SCAN single point with band energies, 5 runs (7 atoms, 450 k-points, spin-polarised): from 41 s (bands at 320 k-points) to 79 s (bands at 104 k-points) on 16 vCPUs, summing to 5.0 min.", "BoltzTraP2, band interpolation and Boltzmann transport, 3 runs (7 atoms, 12 bands): from 4 s (104 irreducible k-points) to 7 s (700 irreducible k-points) on 4 vCPUs (AMD EPYC), summing to 15 s.", "Together these used 80 vCPU-minutes."]}}